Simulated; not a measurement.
{"formula": "Li2Cd2TeO6", "space_group": "C2/m", "property": "spin–orbit splittings at the band edges", "method": {"name": "r²SCAN with spin–orbit coupling", "program": "dft", "known_error": "In our tests on 11 semiconductors with no atom heavier than tellurium, r²SCAN's split-off energies were typically 5% under the measured ones (in Carrier and Wei, arXiv:cond-mat/0403409), while its gaps are usually too narrow, and its spin splittings have had only one test against measurement (Sakano et al., arXiv:1205.3005)."}, "notes": ["The bands, and so the gap, were made self-consistent with spin–orbit coupling, with no atom moved.", "The crystal has an inversion, which with time reversal keeps every level twofold, so no band's spins are split.", "Coordinates of k are in the reciprocal axes of the conventional cell.", "The remaining notes are on the crystal's structure and ground state.", "The gap of an oxide of Zn, Cd, In or tetravalent Sn in r²SCAN is often half the real one."], "values": {"r²SCAN_gap_without_the_coupling_eV": 2.34, "r²SCAN_gap_with_the_coupling_eV": 2.34, "valence_top_at": "zone-boundary point k = (0, 1, 0)", "conduction_bottom_at": "Γ", "valence_spin_splitting_meV": 0, "valence_spin_splitting_coefficient_α_eV_Å": 0, "conduction_spin_splitting_meV": 0, "conduction_spin_splitting_coefficient_α_eV_Å": 0}, "structure": {"cell": {"a": 5.664, "b": 9.715, "c": 5.231, "beta": 104.92}, "sites": [["Li", "4g", 0, 0.1348, 0], ["Cd", "4h", 0, 0.3372, 0.5], ["Te", "2c", 0, 0, 0.5], ["O", "4i", 0.2191, 0, 0.2714], ["O", "8j", 0.1884, 0.1447, 0.719]], "relaxed_in": "r²SCAN", "starting_structure": "a calculated one from the Alexandria database"}, "ground_state": {"method": "r²SCAN", "program": "dft", "energy_above_hull_meV_per_atom": 67, "magnetic_order": "none"}, "notes_on_the_results": {"notes": ["Without the coupling, neither edge is a threefold level that lies clear of the other bands, so no split-off energy is given."]}, "run_times": {"this_property": ["r²SCAN+SOC single point with band energies (11 atoms, 80 k-points, with a search for the band edges over many further k-points): 12 s on 16 vCPUs (Intel Xeon)."]}}